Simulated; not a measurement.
{"formula": "La2RuGe2", "space_group": "C2/m", "property": "relaxed structure and formation energy", "method": {"name": "r²SCAN", "program": "dft", "known_error": "On alloys and other crystals with few anions or none in our tests, it missed measured formation enthalpies by 0.05 eV per atom and volumes by 1.5% on average. Its competing phases and elements may have used any of our builds. Put on one zero, their energies agreed within 0.13 meV per atom in nine of ten, but about one magnetic run in fifty ended in another state."}, "notes": ["A learned potential took the relaxation's first steps, and DFT finished it. No distortion of lower symmetry was looked for, except any that an order of spins or orbitals brings, so the crystal may be unstable against one.", "The hull is built from a list of measured and predicted phases of these elements, in the same method. Most of those were relaxed by a learned potential and then loosely by DFT, which in a few left the potential's cell as it was.", "In our tests the cohesive energies of 22 transition metals missed by 0.4 eV per atom on average, and a compound carries its elements' errors in proportion.", "The states at the Fermi level are averaged over about 0.1 eV.", "A label such as La1 counts that element's sites, in the structure's order.", "The formation energy is relative to double hcp La, hcp Ru and diamond Ge.", "Our list of phases has no other structure of this formula, so none was compared.", "r²SCAN can give a metal moments that are too large, or that the real one lacks, and can choose the wrong order."], "caution": "Some of these results are doubtful; see the notes after them.", "values": {"formation_energy_eV_per_atom": -0.788, "energy_above_hull_meV_per_atom": 61, "cohesive_energy_eV_per_atom": 5.17, "band_gap_eV": 0.0, "states_at_fermi_level_per_eV_per_atom": 0.61, "unenhanced_sommerfeld_coefficient_mJ_per_K2_per_mol_of_atoms": 1.44, "density_g_per_cm3": 7.31, "volume_Å3_per_atom": 23.81, "magnetic_order": "ferromagnetic", "kind_of_order_is_decided_in_this_method": false, "net_moment_μB_per_formula_unit": 0.43, "dimensions_of_bonding": 3, "is_polar": false, "nearest_neighbours_Å": {"Ru–Ge": 2.46, "La–Ge": 3.04}, "neighbours": {"La1": "7 Ge at 3.08 to 3.44 Å, 4 Ru (1 at 3.19, 2 at 3.21 and 1 at 3.53 Å) and 5 La at 3.69 to 4.04 Å", "La2": "6 Ge at 3.04 to 3.54 Å, 2 Ru at 3.59 Å and 7 La at 3.67 to 4.04 Å", "Ru": "4 Ge (2 at 2.46, 1 at 2.47 and 1 at 2.59 Å), 6 La at 3.19 to 3.59 Å and 2 Ru at 3.20 Å", "Ge1": "3 Ru (2 at 2.46 and 1 at 2.47 Å), 6 La at 3.04 to 3.44 Å and 1 Ge at 3.39 Å", "Ge2": "1 Ru at 2.59 Å, 1 Ge at 2.85 Å and 7 La at 3.08 to 3.54 Å"}, "lowest_mixture_of_other_formulas": [{"formula": "La4Ge3", "space_group": "I-43d", "share_of_atoms": 0.467, "formation_energy_eV_per_atom": -0.974, "structure_is_by_analogy": true}, {"formula": "LaRu2Ge2", "space_group": "I4/mmm", "share_of_atoms": 0.333, "formation_energy_eV_per_atom": -0.738, "structure_is_from": "the Materials Project"}, {"formula": "LaRuGe", "space_group": "P4/nmm", "share_of_atoms": 0.2, "formation_energy_eV_per_atom": -0.743, "structure_is_from": "the Materials Project"}], "energy_above_that_mixture_meV_per_atom": 61}, "structure": {"cell": {"a": 11.57, "b": 4.388, "c": 10.857, "beta": 120.26}, "sites": [["La", "4i", 0.0012, 0, 0.1706], ["La", "4i", 0.1836, 0, 0.6005], ["Ru", "4i", 0.2791, 0, 0.1196], ["Ge", "4i", 0.3314, 0, 0.9249], ["Ge", "4i", 0.5042, 0, 0.6333]], "relaxed_in": "r²SCAN", "before_relaxation": {"source": "a calculated one, made by putting other elements into a structure from the Materials Project or the Crystallography Open Database and relaxing it with the learned potential PET-OMat", "space_group": "C2/m", "cell": {"a": 11.453, "b": 4.412, "c": 10.856, "beta": 119.91}, "sites": [["La", "4i", 0.0011, 0, 0.1734], ["La", "4i", 0.1855, 0, 0.6077], ["Ru", "4i", 0.2791, 0, 0.1213], ["Ge", "4i", 0.3396, 0, 0.929], ["Ge", "4i", 0.4997, 0, 0.6283]]}}, "notes_on_the_results": {"notes": ["The magnetic order is undecided, since a rougher run with opposed spins, which are slight within the atomic spheres, ended near or below parallel spins and wasn't followed up."]}, "run_times": {"relaxation_and_ground_state": ["The learned potential PET-MAD, first guess at the structure, which DFT may not use (10 atoms): 19 s on 4 vCPUs (AMD EPYC).", "r²SCAN single point, 2 runs (10 atoms): 11 s (162 k-points, light settings) and 32 s (40 k-points, spin-polarised) on 4 vCPUs (AMD EPYC).", "r²SCAN single point, 10 runs: from 12 s (10 atoms, 162 k-points, spin-polarised, light settings) to 54 s (20 atoms, 80 k-points, spin-polarised, light settings) on 16 vCPUs (AMD EPYC), summing to 5.0 min.", "r²SCAN relaxation, 2 runs (10 atoms, 160 k-points, 7 steps): 19 s and 38 s (spin-polarised) on 16 vCPUs (AMD EPYC).", "r²SCAN single point with band energies (10 atoms, 432 k-points, bands at 276 k-points, spin-polarised): 71 s on 16 vCPUs (AMD EPYC).", "Together these used 2.0 vCPU-hours."]}}